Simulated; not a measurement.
{"formula": "Ca2Bi", "space_group": "I4/mmm", "property": "Seebeck coefficient against doping and temperature", "of": {"carriers": "electrons"}, "method": {"name": "Boltzmann equation at a constant relaxation time, on HSE06's bands with spin–orbit coupling, as our own script fitted them to its levels and r²SCAN's", "program": "The DFT code and BoltzTraP2 26.3.1", "known_error": "In our tests on five undoped semimetals at 300 K, it had the wrong sign in two, and missed the measured coefficients by 8 to 79 μV/K, while it gave another, Fe₂VAl, a false gap of about 1 eV. In later tests with the DFT code on ScAs and WSi₂, whose bands overlap by over 1 eV, it had the right signs, and missed their small coefficients by up to 7 μV/K. In our tests on 16 doped crystals with gaps under 1 eV in r²SCAN, it missed 66 measured coefficients by 20 μV/K in the median, and nine in ten by under 70."}, "notes": ["BoltzTraP2 interpolated the bands from 170 k-points that symmetry leaves distinct, and misses further points near the edges by about 1 meV.", "The undoped values hang on the gap, and the coefficient above all on the assumption that electrons and holes have the same relaxation time. At 300 K they hold only for a perfect crystal, since a real one's defects can outnumber so few carriers.", "Each mass is that of one parabolic band with as many electrons and the same conductivity or Seebeck coefficient. Those are of the electrons alone, and count the undoped crystal's own among them.", "The values without an axis are for grains of all orientations side by side.", "While one sign of carrier conducts, the coefficient depends on how the relaxation time changes with energy, and not on its length. The second set of values has scattering in proportion to the density of states, which in doped crystals missed measurements by more, nearly always falling short, and sometimes had the wrong sign.", "Doping only moves the Fermi level in the static crystal's bands, which is crude at 10²¹ per cm³. Phonon drag and polarons are left out, and whether the crystal can be so doped or so heated isn't calculated.", "The remaining notes are on the crystal's structure and ground state.", "Without spin–orbit coupling, the gap in r²SCAN+rVV10 of a compound of Pb, Bi or Po can be far wider than the real one, as it is in PbTe and Bi₂Te₃."], "caution": "Some of these results are doubtful; see the notes after them.", "structure": {"cell": {"a": 4.811, "c": 16.891}, "sites": [["Ca", "4c", 0, 0.5, 0], ["Ca", "4e", 0, 0, 0.1741], ["Bi", "4e", 0, 0, 0.3635]], "relaxed_in": "r²SCAN+rVV10", "starting_structure": "a calculated one from the Materials Project"}, "values": {"net_doping_per_cm3": [1e+18, 1e+19, 1e+20, 1e+21], "seebeck_coefficient_microvolt_per_K": {"300 K": [-510, -313, -129, -30], "600 K": [-259, -354, -190, -58], "900 K": [-196, -226, -223, -85]}, "seebeck_coefficient_with_scattering_by_density_of_states_microvolt_per_K": {"300 K": [-468, -276, -115, -6], "600 K": [-405, -352, -175, -18], "900 K": [-302, -295, -204, -34]}, "seebeck_coefficient_by_axis_microvolt_per_K": {"a": {"300 K": [-516, -319, -132, -25], "600 K": [-298, -362, -193, -50], "900 K": [-220, -244, -223, -76]}, "c": {"300 K": [-453, -256, -72, -101], "600 K": [107, -232, -145, -153], "900 K": [72, 7, -213, -176]}}, "conductivity_over_relaxation_time_1e18_per_ohm_m_s": {"300 K": [0.041, 0.4, 3.9, 35], "600 K": [0.16, 0.42, 3.8, 35], "900 K": [1.0, 1.2, 3.9, 34]}, "conductivity_over_relaxation_time_by_axis_1e18_per_ohm_m_s": {"a": {"300 K": [0.055, 0.55, 5.5, 49], "600 K": [0.21, 0.59, 5.4, 48], "900 K": [1.4, 1.6, 5.5, 47]}, "c": {"300 K": [0.012, 0.11, 0.7, 6.5], "600 K": [0.045, 0.078, 0.53, 7.9], "900 K": [0.25, 0.26, 0.55, 9.3]}}, "undoped_seebeck_coefficient_microvolt_per_K": {"300 K": -195, "600 K": -203, "900 K": -192}, "undoped_seebeck_coefficient_with_scattering_by_density_of_states_microvolt_per_K": {"300 K": -560, "600 K": -399, "900 K": -302}, "undoped_seebeck_coefficient_by_axis_microvolt_per_K": {"a": {"300 K": -292, "600 K": -250, "900 K": -216}, "c": {"300 K": 309, "600 K": 185, "900 K": 80}}, "undoped_conductivity_over_relaxation_time_1e18_per_ohm_m_s": {"300 K": 0.00071, "600 K": 0.14, "900 K": 1.0}, "undoped_conductivity_over_relaxation_time_by_axis_1e18_per_ohm_m_s": {"a": {"300 K": 0.0009, "600 K": 0.19, "900 K": 1.4}, "c": {"300 K": 0.00035, "600 K": 0.046, "900 K": 0.26}}, "undoped_carriers_of_each_sign_per_cm3": {"300 K": 1.1e+16, "600 K": 2.7e+18, "900 K": 2.2e+19}, "fermi_level_above_the_conduction_band_bottom_eV": {"300 K": [-0.09, -0.03, 0.06, 0.37], "600 K": [-0.17, -0.11, 0.03, 0.36], "900 K": [-0.14, -0.13, -0.01, 0.35]}, "conductivity_mass_in_electron_masses": {"300 K": [0.69, 0.7, 0.72, 0.81], "600 K": [0.73, 0.73, 0.75, 0.81], "900 K": [0.76, 0.76, 0.77, 0.82]}, "seebeck_mass_in_electron_masses": {"300 K": [1.1, 1.1, 1.1, 1.0], "600 K": [1.0, 1.0, 0.95, 0.98], "900 K": [0.94, 0.93, 0.92, 1.0]}, "highest_power_factor_over_relaxation_time_1e10_W_per_m_K2_s": {"300 K": 6.7, "600 K": 14, "900 K": 25}, "doping_at_that_power_factor_per_cm3": {"300 K": 7e+19, "600 K": 1e+20, "900 K": 1e+21}, "seebeck_coefficient_at_that_power_factor_microvolt_per_K": {"300 K": -155, "600 K": -163, "900 K": -85}, "with_a_coefficient_of_at_least_100_microvolt_per_K": {"highest_power_factor_over_relaxation_time_1e10_W_per_m_K2_s": {"900 K": 24}, "doping_at_that_power_factor_per_cm3": {"900 K": 7e+20}, "seebeck_coefficient_at_that_power_factor_microvolt_per_K": {"900 K": -101}}, "gap_of_these_bands_eV": 0.44}, "ground_state": {"method": "r²SCAN+rVV10", "program": "dft", "energy_above_hull_meV_per_atom": 0, "magnetic_order": "none"}, "notes_on_the_results": {"notes": ["The bands are r²SCAN's, corrected by a fit to HSE06's own levels at 48 k-points. Near the edges the fit misses a point that is left out of it by about 3 meV, on average.", "The bands have a gap of 0.44 eV, against a gap of 0.13 eV in r²SCAN with spin–orbit coupling.", "Within 0.3 eV of their bottom, the conduction bands have minima at the zone-boundary point k = (0.5, 0.5, 0.5) (2 valleys). Here k is in the reciprocal axes of the conventional cell. Valleys with a barrier of under 15 meV between them count as one.", "The undoped crystal's own electrons and holes change the coefficient by 10 μV/K or more up to 10¹⁹ per cm³ at 600 K and up to 10²⁰ at 900 K, and the second set's often at heavier doping and lower temperature too. Those values hang on the gap, and on giving electrons and holes the same relaxation time.", "The highest power factor is sought among the dopings of 10¹⁷ to 10²¹ per cm³ that give the coefficient the carriers' own sign, and leave the Fermi level within 0.5 eV of the gap. At 900 K it is still rising at one of those limits. At 900 K its coefficient is under 100 μV/K in size, so the carriers' own conduction of heat would leave a poor thermoelectric."]}, "run_times": {"this_property": ["r²SCAN single point, 2 runs (6 atoms): 4 s (75 k-points) and 11 s (243 k-points) on 4 vCPUs (AMD EPYC).", "r²SCAN single point with band energies, 2 runs (6 atoms, 147 k-points): 6 s (bands at 10 k-points) and 13 s (bands at 67 k-points) on 4 vCPUs (AMD EPYC).", "r²SCAN+SOC single point with band energies, 4 runs (6 atoms, 100 k-points): from 12 s (bands at 30 k-points) to 16 s (bands at 78 k-points) on 16 vCPUs (AMD EPYC), summing to 55 s.", "r²SCAN+SOC single point with band energies, 2 runs (6 atoms, 100 k-points): 14 s (bands at 5 k-points) and 21 s (bands at 8 k-points) on 4 vCPUs (AMD EPYC).", "Gaussian-process model of a hybrid's correction to the bands, 3 runs: 1 s each on 4 vCPUs (Intel Xeon), summing to 3 s.", "HSE06+SOC single point with band energies, 2 runs (6 atoms, 32 k-points, light settings): 1.7 min (bands at 22 k-points) and 2.1 min (bands at 18 k-points) on 16 vCPUs (AMD EPYC).", "BoltzTraP2, band interpolation and Boltzmann transport (6 atoms, 6 bands, 170 irreducible k-points): 3 s on 4 vCPUs (Intel Xeon).", "BoltzTraP2, band interpolation and search for valleys (6 atoms, 6 bands, 170 irreducible k-points): 2 s on 4 vCPUs (Intel Xeon).", "Together these used 80 vCPU-minutes."]}}